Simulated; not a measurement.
{"formula": "Cs4AgI2Cl", "space_group": "P2/m", "property": "spin–orbit splittings at the band edges", "method": {"name": "r²SCAN with spin–orbit coupling", "program": "dft", "known_error": "In our tests on 11 semiconductors with no atom heavier than tellurium, r²SCAN's split-off energies were typically 5% under the measured ones (in Carrier and Wei, arXiv:cond-mat/0403409), while its gaps are usually too narrow, and its spin splittings have had only one test against measurement (Sakano et al., arXiv:1205.3005)."}, "notes": ["The bands, and so the gap, were made self-consistent with spin–orbit coupling, with no atom moved.", "The crystal has an inversion, which with time reversal keeps every level twofold, so no band's spins are split.", "Coordinates of k are in the reciprocal axes of the conventional cell.", "The remaining notes are on the crystal's structure and ground state.", "r²SCAN+rVV10 puts Cu's and Ag's filled d levels too high, so such a compound's gap is typically 1 to 2 eV too narrow, and can close."], "values": {"r²SCAN_gap_without_the_coupling_eV": 2.44, "r²SCAN_gap_with_the_coupling_eV": 2.43, "valence_top_at": "zone-boundary point k = (0, 0.5, 0.5)", "conduction_bottom_at": "zone-boundary point k = (0.5, 0, 0)", "valence_spin_splitting_meV": 0, "valence_spin_splitting_coefficient_α_eV_Å": 0, "conduction_spin_splitting_meV": 0, "conduction_spin_splitting_coefficient_α_eV_Å": 0}, "structure": {"cell": {"a": 9.1, "b": 5.231, "c": 9.097, "beta": 109.26}, "sites": [["Cs", "2m", 0.2268, 0, 0.7332], ["Cs", "2n", 0.2331, 0.5, 0.2549], ["Ag", "1a", 0, 0, 0], ["I", "1e", 0.5, 0.5, 0], ["I", "1g", 0.5, 0, 0.5], ["Cl", "1f", 0, 0.5, 0.5]], "relaxed_in": "r²SCAN+rVV10", "starting_structure": "a calculated one from the Alexandria database"}, "ground_state": {"method": "r²SCAN+rVV10", "program": "dft", "energy_above_hull_meV_per_atom": 104, "magnetic_order": "none"}, "notes_on_the_results": {"notes": ["Without the coupling, neither edge is a threefold level that lies clear of the other bands, so no split-off energy is given."]}, "run_times": {"this_property": ["r²SCAN single point, 2 runs (8 atoms): 14 s (32 k-points) and 28 s (96 k-points) on 4 vCPUs (Intel Xeon).", "r²SCAN single point with band energies (8 atoms, 32 k-points, bands at 77 k-points): 12 s on 16 vCPUs (Intel Xeon).", "r²SCAN single point with band energies (8 atoms, 32 k-points, bands at 49 k-points): 23 s on 4 vCPUs (Intel Xeon).", "r²SCAN+SOC single point with band energies (8 atoms, 32 k-points, with a search for the band edges over many further k-points): 11 s on 16 vCPUs (AMD EPYC).", "Together these used 10 vCPU-minutes."]}}